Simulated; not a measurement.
{"formula": "Mg3Au12In", "space_group": "P4/mmm", "property": "orbital make-up of the electronic states", "method": {"name": "r²SCAN, with Löwdin's projections of the states", "program": "our DFT code", "known_error": "In our tests on 61 crystals, our DFT code and VASP agreed within 0.05 eV on a centre and 1 point on a share nine times in ten, but another choice of orbitals often changes a share by 10 to 60% of itself, and typically moves a centre by 0.1 eV, or by 0.3 for an early metal's d and 0.7 for a metal's p."}, "notes": ["Our DFT code projects the states on free atoms' orbitals, made orthogonal by Löwdin's method, and our own script averages over energy, so counts and shares are approximate.", "A shell's centre is the mean energy of the middle 80% of its filled states, over all its element's atoms, and its marks are the means around their 10% and 90% points. Its count includes its share of the bonds, so a formally empty shell has one too.", "Energies are from the Fermi level, and states are counted down to −12 eV, or −17 for In 5s and In 5p. A shell may have gaps between its marks, so its centre is a mean and needn't be a level. Weight in a distant band can pull a mark far out, and the centre too.", "Densities of states are of both spins, and are converged to about 5%, except beside narrow peaks and in dips. Those at the Fermi level are averaged over about 0.1 eV, so beside a steep edge they take in its tail.", "These states are calculated without spin–orbit coupling, which would split Au 5d and In 5p."], "caution": "Some of these results are doubtful; see the notes after them.", "values": {"filled_shells": {"Au 5d": {"electrons_per_atom": 9.8, "centre_eV": -4.82, "lower_mark_eV": -6.5, "upper_mark_eV": -3.0}, "In 5s": {"electrons_per_atom": 1.4, "centre_eV": -6.11, "lower_mark_eV": -9.3, "upper_mark_eV": -1.4}, "In 5p": {"electrons_per_atom": 2.5, "centre_eV": -4.2, "lower_mark_eV": -7.8, "upper_mark_eV": -0.5}}, "states_at_the_fermi_level_per_eV_per_atom": 0.29, "mean_states_per_eV_per_atom_in_ranges_from_the_fermi_level": {"−1.5 to 0 eV": 0.26, "−0.3 to 0 eV": 0.28, "0 to 0.3 eV": 0.31, "0 to 1.5 eV": 0.27}, "shares_at_the_fermi_level_percent": {"Au 5d": 22, "In 5p": 10, "In 5s": 3, "the rest": 65}, "states_at_the_fermi_level_per_eV_per_atom_of_its_element": {"Au 5d": 0.085, "In 5s": 0.14, "In 5p": 0.44}}, "structure": {"cell": {"a": 4.132, "c": 16.486}, "sites": [["Mg", "1a", 0, 0, 0], ["Mg", "2g", 0, 0, 0.2467], ["Au", "1c", 0.5, 0.5, 0], ["Au", "1d", 0.5, 0.5, 0.5], ["Au", "2h", 0.5, 0.5, 0.246], ["Au", "4i", 0, 0.5, 0.123], ["Au", "4i", 0, 0.5, 0.369], ["In", "1b", 0, 0, 0.5]], "relaxed_in": "r²SCAN", "starting_structure": "a calculated one from the Alexandria database"}, "ground_state": {"method": "r²SCAN", "program": "our DFT code", "energy_above_hull_meV_per_atom": 24, "magnetic_order": "none"}, "notes_on_the_results": {"notes": ["Within 1.5 eV of the Fermi level the density of states, per eV and atom and averaged over about 0.1 eV, is highest (0.37) at −0.65 eV. Within 1.5 eV of the Fermi level it is lowest (0.14) at −1.35 eV.", "The rest of the states lies in shells that aren't named, such as most elements' outer s, or in no orbital, as between the atoms. At the Fermi level it is so large that the named shells are a poor description. Most metals' empty p shells aren't projected on, so their neighbours' counts and shares take in part of that weight."]}, "run_times": {"this_property": ["Our DFT code, r²SCAN single point with density of states (16 atoms, 243 k-points, 1,024-point k-mesh for the density of states): 73 s on 16 vCPUs (Intel Xeon)."]}}